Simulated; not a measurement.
{"formula": "CeTeCl", "space_group": "Pnma", "property": "Bader charges", "method": {"name": "r²SCAN+rVV10, with Bader's analysis of the density", "program": "our DFT code", "known_error": "In our tests on over 100 crystals, our DFT code's and VASP's mean charges of an element differed by 0.01 e in the median, and by about 0.3 e at most, in perchlorates, where our DFT code's match a calculation with all the electrons."}, "notes": ["A Bader charge is not an oxidation state: in a salt it's usually smaller, and in an alloy it also counts how the atoms share the space.", "Our own script averages the atoms' charges, and gives any maximum of the density on a bond between two like atoms of a non-metal or metalloid to those atoms.", "The values leave out spin–orbit coupling.", "The remaining notes are on the crystal's structure and ground state.", "r²SCAN leaves the 4f electron of trivalent Ce at the Fermi level, which can make an insulator a metal. A partly filled 4f shell has several states in r²SCAN, and a calculation can end in one that is up to 0.1 eV per atom above the lowest.", "With spin–orbit coupling a gap in r²SCAN+rVV10 is usually too narrow, so it needn't be nearer the real one than the gap without.", "r²SCAN+rVV10 can choose the wrong magnetic order, or give one to a crystal that really has none."], "caution": "The crystal's structure or ground state is in some doubt; see the notes after the results.", "structure": {"cell": {"a": 7.911, "b": 4.468, "c": 9.347}, "sites": [["Ce", "4c", 0.238, 0.25, 0.1316], ["Te", "4c", 0.4626, 0.25, 0.8318], ["Cl", "4c", 0.3645, 0.25, 0.4408]], "relaxed_in": "r²SCAN+rVV10", "starting_structure": "a calculated one from the Materials Project"}, "values": {"mean_charges_e": {"Ce": 1.84, "Te": -1.06, "Cl": -0.78}, "mean_basin_volumes_Å3": {"Ce": 20.7, "Te": 37.9, "Cl": 24.0}}, "ground_state": {"method": "r²SCAN+rVV10", "program": "our DFT code", "energy_above_hull_meV_per_atom": 0, "magnetic_order": "antiferromagnetic", "kind_of_order_is_decided_in_this_method": false}, "notes_on_the_results": {"notes": ["The remaining notes are on the crystal's structure and ground state.", "The magnetic order is undecided, since the states that were compared may fill their orbitals differently.", "The ground state's band edges weren't searched for again with spin–orbit coupling, so its gap with that may be too wide.", "Beside the open 4f shell of trivalent Ce, the gap in r²SCAN+rVV10 usually opens at the 4f levels, and one of this size was typically a third of HSE06's in our tests."]}, "run_times": {"this_property": ["Our DFT code, r²SCAN+rVV10 single point with Bader charges (24 atoms, 60 k-points, spin-polarised): 20 min on 16 vCPUs (AMD EPYC)."]}}